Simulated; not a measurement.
{"formula": "AgAuTe", "space_group": "C2/m", "property": "Seebeck coefficient against doping and temperature", "of": {"carriers": "holes"}, "method": {"name": "Boltzmann equation at a constant relaxation time, on HSE06's bands with spin–orbit coupling, as our own script fitted them to its levels and r²SCAN's", "program": "The DFT code and BoltzTraP2 26.3.1", "known_error": "In our tests on five undoped semimetals at 300 K, it had the wrong sign in two, and missed the measured coefficients by 8 to 79 μV/K, while it gave another, Fe₂VAl, a false gap of about 1 eV. In later tests with the DFT code on ScAs and WSi₂, whose bands overlap by over 1 eV, it had the right signs, and missed their small coefficients by up to 7 μV/K. Our only test on a doped crystal whose bands overlap by over 0.1 eV in r²SCAN was Cu₃SbSe₄, which is really a semiconductor, and there it missed measured coefficients by up to 370 μV/K."}, "notes": ["Each mass is that of one parabolic band with as many holes and the same conductivity or Seebeck coefficient. Those are of the holes alone, and count the undoped crystal's own among them.", "The values without an axis are for grains of all orientations side by side. In so low a symmetry the axes are the conductivity's principal ones, which are found anew at each doping and temperature.", "While one sign of carrier conducts, the coefficient depends on how the relaxation time changes with energy, and not on its length. The second set of values has scattering in proportion to the density of states, which in doped crystals missed measurements by more, nearly always falling short, and sometimes had the wrong sign. Among undoped semimetals it had the measured sign in CoSi, NbP, NbAs, TaAs and ScAs, but on r²SCAN's bands not in Fe₂VAl.", "Doping only moves the Fermi level in the static crystal's bands, which is crude at 10²¹ per cm³. Phonon drag and polarons are left out, and whether the crystal can be so doped or so heated isn't calculated."], "caution": "Some of these results are doubtful; see the notes after them.", "values": {"net_doping_per_cm3": [1e+18, 1e+19, 1e+20, 1e+21], "seebeck_coefficient_microvolt_per_K": {"300 K": [5, 5, 6, 14], "600 K": [11, 11, 13, 27], "900 K": [16, 16, 19, 35]}, "seebeck_coefficient_with_scattering_by_density_of_states_microvolt_per_K": {"300 K": [-7, -8, -10, -19], "600 K": [-18, -18, -19, -29], "900 K": [-31, -31, -31, -36]}, "seebeck_coefficient_by_axis_microvolt_per_K": {"best conducting": {"300 K": [9, 9, 13, 21], "600 K": [16, 17, 25, 40], "900 K": [20, 21, 32, 56]}, "second": {"300 K": [4, 3, 0, 11], "600 K": [10, 9, 4, 19], "900 K": [21, 20, 11, 24]}, "third": {"300 K": [2, 2, 3, 4], "600 K": [4, 4, 6, 6], "900 K": [4, 4, 7, 5]}}, "conductivity_over_relaxation_time_1e18_per_ohm_m_s": {"300 K": [78, 78, 80, 100], "600 K": [79, 79, 81, 100], "900 K": [81, 81, 83, 100]}, "conductivity_over_relaxation_time_by_axis_1e18_per_ohm_m_s": {"best conducting": {"300 K": [98, 98, 100, 160], "600 K": [99, 100, 100, 150], "900 K": [100, 100, 100, 150]}, "second": {"300 K": [71, 71, 72, 77], "600 K": [72, 72, 73, 78], "900 K": [73, 73, 74, 78]}, "third": {"300 K": [65, 65, 66, 72], "600 K": [66, 66, 67, 73], "900 K": [68, 68, 68, 75]}}, "undoped_seebeck_coefficient_microvolt_per_K": {"300 K": 5, "600 K": 11, "900 K": 16}, "undoped_seebeck_coefficient_with_scattering_by_density_of_states_microvolt_per_K": {"300 K": -7, "600 K": -18, "900 K": -31}, "undoped_seebeck_coefficient_by_axis_microvolt_per_K": {"best conducting": {"300 K": 9, "600 K": 16, "900 K": 20}, "second": {"300 K": 4, "600 K": 10, "900 K": 21}, "third": {"300 K": 2, "600 K": 4, "900 K": 4}}, "undoped_conductivity_over_relaxation_time_1e18_per_ohm_m_s": {"300 K": 78, "600 K": 79, "900 K": 81}, "undoped_conductivity_over_relaxation_time_by_axis_1e18_per_ohm_m_s": {"best conducting": {"300 K": 98, "600 K": 99, "900 K": 100}, "second": {"300 K": 71, "600 K": 72, "900 K": 73}, "third": {"300 K": 65, "600 K": 66, "900 K": 68}}, "undoped_carriers_of_each_sign_per_cm3": {"300 K": 3.7e+20, "600 K": 3.9e+20, "900 K": 4.2e+20}, "fermi_level_below_the_valence_band_top_eV": {"300 K": [0.26, 0.26, 0.28, 0.46], "600 K": [0.25, 0.25, 0.28, 0.45], "900 K": [0.24, 0.24, 0.26, 0.43]}, "conductivity_mass_in_electron_masses": {"300 K": [0.35, 0.35, 0.36, 0.45], "600 K": [0.37, 0.37, 0.38, 0.46], "900 K": [0.39, 0.39, 0.4, 0.49]}, "seebeck_mass_in_electron_masses": {"300 K": [0.68, 0.68, 0.7, 1.1], "600 K": [0.73, 0.74, 0.76, 1.1], "900 K": [0.81, 0.81, 0.83, 1.1]}, "highest_power_factor_over_relaxation_time_1e10_W_per_m_K2_s": {"300 K": 2.0, "600 K": 7.3, "900 K": 13}, "doping_at_that_power_factor_per_cm3": {"300 K": 1e+21, "600 K": 1e+21, "900 K": 1e+21}, "seebeck_coefficient_at_that_power_factor_microvolt_per_K": {"300 K": 14, "600 K": 27, "900 K": 35}, "overlap_of_these_bands_eV": 0.9}, "structure": {"cell": {"a": 7.625, "b": 6.922, "c": 5.579, "beta": 99.86}, "sites": [["Ag", "4i", 0.0503, 0, 0.2596], ["Au", "4e", 0.25, 0.25, 0], ["Te", "4i", 0.3185, 0, 0.6746]], "relaxed_in": "r²SCAN+rVV10", "starting_structure": "a calculated one from the Alexandria database"}, "ground_state": {"method": "r²SCAN+rVV10", "program": "dft", "energy_above_hull_meV_per_atom": 21, "magnetic_order": "none"}, "notes_on_the_results": {"notes": ["The bands are r²SCAN's, corrected by a fit to HSE06's own levels at 56 k-points. Near the edges the fit misses a point that is left out of it by about 17 meV, on average.", "The bands have an overlap of 0.90 eV, against an overlap of 0.91 eV in r²SCAN with spin–orbit coupling. A narrow gap or an overlap can change much with the method, and these results with it. HSE06 was made self-consistent on a thin k-mesh, which can widen a narrow gap by about 0.05 eV.", "Within 0.3 eV of their top, the valence bands have maxima at a point near k = (0.07, 0.62, −0.06) (2 valleys). Here k is in the reciprocal axes of the conventional cell. Valleys with a barrier of under 15 meV between them count as one.", "BoltzTraP2 interpolated the bands from 618 k-points that symmetry leaves distinct, and misses further points in and around the overlap by about 6 meV.", "If the real crystal has a gap, even HSE06 may leave it too narrow or closed, since the structure was relaxed without one, which can move the bonds that set it.", "The undoped crystal's own electrons and holes change the coefficient by 10 μV/K or more up to 10²¹ per cm³ at 300 K, up to 10²¹ at 600 K and up to 10²¹ at 900 K, and the second set's often at heavier doping and lower temperature too. Those values hang on the overlap, and on giving electrons and holes the same relaxation time.", "The undoped values hang on the overlap, and the coefficient above all on the assumption that electrons and holes have the same relaxation time. At 300, 600 and 900 K the two sets disagree even in its sign, so the bands alone don't settle it.", "The highest power factor is sought among the dopings of 10¹⁷ to 10²¹ per cm³ that give the coefficient the carriers' own sign, and leave the Fermi level within 0.5 eV of the overlap. At 300, 600 and 900 K it is still rising at one of those limits. At 300, 600 and 900 K its coefficient is under 100 μV/K in size, so the carriers' own conduction of heat would leave a poor thermoelectric.", "The remaining notes are on the crystal's structure and ground state.", "The crystal's relaxation began in space group P2_1/c with 12 atoms in the primitive cell, and ended within 0.03 Å of the higher symmetry of space group C2/m."]}, "run_times": {"this_property": ["r²SCAN single point, 2 runs (6 atoms): 7 s (60 k-points) and 29 s (648 k-points) on 4 vCPUs (AMD EPYC).", "r²SCAN single point with band energies (6 atoms, 320 k-points, bands at 418 k-points): 15 s on 16 vCPUs (AMD EPYC).", "r²SCAN+SOC single point with band energies, 9 runs (6 atoms, 336 k-points): from 14 s (bands at 88 k-points) to 42 s (bands at 103 k-points) on 16 vCPUs, summing to 4.5 min.", "Gaussian-process model of a hybrid's correction to the bands, 4 runs: 1 to 2 s each on 4 vCPUs (AMD EPYC), summing to 6 s.", "HSE06+SOC single point with band energies, 3 runs (6 atoms, 30 k-points, light settings): from 40 s (bands at 18 k-points) to 88 s (bands at 13 k-points) on 16 vCPUs, summing to 2.8 min.", "BoltzTraP2, band interpolation and Boltzmann transport (6 atoms, 5 bands, 618 irreducible k-points): 7 s on 4 vCPUs (AMD EPYC).", "BoltzTraP2, band interpolation and search for valleys (6 atoms, 5 bands, 618 irreducible k-points): 6 s on 4 vCPUs (AMD EPYC).", "Together these used 2.1 vCPU-hours."]}}